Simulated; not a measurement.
{"formula": "C26H36Br2N4O6", "space_group": "P-1", "property": "effective masses", "method": {"name": "r²SCAN+rVV10 without spin–orbit coupling or phonons, as the bare bands' conductivity masses, averaged over each edge's carriers at 300 K", "program": "The DFT code and BoltzTraP2 26.3.1"}, "notes": ["A carrier's mass is the harmonic mean over directions.", "The distance to the next band is the least at one k-point, among the states within 0.1 eV of the edge.", "A density-of-states mass gives the effective density of states at 300 K, and can lie under the conductivity mass where a band isn't parabolic.", "Values are capped at 50 mₑ. A heavier mass is only rough, and the interpolation's noise can make it far too light.", "Coordinates of k are in the reciprocal axes of the conventional cell.", "The remaining notes are on the crystal's structure and ground state.", "In a crystal of molecules, the gap in r²SCAN+rVV10 was typically 35 to 45% narrower than by G₀W₀ in our tests."], "values": {"electron_mass_mₑ": 3.8, "electron_masses_by_direction_mₑ": {"along a": 1.6, "at 19° from the normal to the ab plane": 11, "at 20° from b": 15}, "electron_density_of_states_mass_mₑ": 3.3, "effective_density_of_conduction_states_at_300_K_per_cm3": 1.5e+20, "conduction_bottom_at": "zone-boundary point k = (0, 0.5, 0)", "distance_to_the_next_conduction_band_eV": 0.28, "hole_mass_mₑ": 26, "hole_masses_by_direction_mₑ": {"at 11° from a": 13, "at 16° from the normal to the ac plane": 34, "at 14° from c": "over 50"}, "hole_density_of_states_mass_mₑ": 13, "effective_density_of_valence_states_at_300_K_per_cm3": 1.1e+21, "valence_top_at": "zone-boundary point k = (0.5, −0.5, 0)", "distance_to_the_next_valence_band_eV": 0.0}, "structure": {"cell": {"a": 5.118, "b": 11.422, "c": 12.173, "alpha": 70.33, "beta": 82.39, "gamma": 88.24}, "sites": [["C", "2i", 0.0338, 0.3331, 0.4888], ["C", "2i", 0.0486, 0.0496, 0.8236], ["C", "2i", 0.0895, 0.7691, 0.1291], ["C", "2i", 0.112, 0.4641, 0.4793], ["C", "2i", 0.1236, 0.2818, 0.1295], ["C", "2i", 0.137, 0.8912, 0.1185], ["C", "2i", 0.1408, 0.2898, 0.804], ["C", "2i", 0.178, 0.155, 0.1181], ["C", "2i", 0.1941, 0.1384, 0.4443], ["C", "2i", 0.2616, 0.2686, 0.4401], ["C", "2i", 0.3141, 0.226, 0.7482], ["C", "2i", 0.3705, 0.3612, 0.1036], ["C", "2i", 0.4054, 0.0867, 0.3767], ["H", "2i", 0.0161, 0.6727, 0.9324], ["H", "2i", 0.0343, 0.7216, 0.4191], ["H", "2i", 0.0087, 0.1366, 0.4091], ["H", "2i", 0.018, 0.2707, 0.2167], ["H", "2i", 0.1337, 0.6625, 0.56], ["H", "2i", 0.1772, 0.8993, 0.7797], ["H", "2i", 0.1599, 0.0738, 0.5348], ["H", "2i", 0.1882, 0.5156, 0.3873], ["H", "2i", 0.2317, 0.7226, 0.0845], ["H", "2i", 0.2764, 0.4594, 0.5301], ["H", "2i", 0.3127, 0.9398, 0.0664], ["H", "2i", 0.3266, 0.3258, 0.3488], ["H", "2i", 0.3203, 0.4516, 0.1116], ["H", "2i", 0.4315, 0.2645, 0.4873], ["H", "2i", 0.4658, 0.376, 0.0146], ["H", "2i", 0.5009, 0.9498, 0.322], ["H", "2i", 0.4946, 0.2697, 0.6945], ["H", "2i", 0.5104, 0.317, 0.1648], ["O", "2i", 0.3515, 0.9758, 0.3731], ["O", "2i", 0.3818, 0.1313, 0.0654], ["O", "2i", 0.3886, 0.8565, 0.6725], ["N", "2i", 0.0265, 0.9278, 0.829], ["N", "2i", 0.2682, 0.1087, 0.7572], ["Br", "2i", 0.2243, 0.455, 0.7901]], "relaxed_in": "r²SCAN+rVV10", "starting_structure": "a measured one from the Crystallography Open Database"}, "ground_state": {"method": "r²SCAN+rVV10", "program": "dft", "energy_above_hull_meV_per_atom": 165, "magnetic_order": "none"}, "notes_on_the_results": {"notes": ["Holes, whose edge lies at the zone-boundary point k = (0.5, −0.5, 0): 12.9 mₑ at 11° from a, 33.9 at 16° from the normal to the ac plane and 100 at 14° from c, with a harmonic mean of 25.7. Their density-of-states mass, with all bands and valleys, is 12.6 mₑ. At the edge's own wavevector, the next band lies 0.04 eV lower. Among the states within 0.1 eV of the edge, that vertical distance falls to zero."], "on_the_method": {"known_error": "We have no test on crystals of molecules or on bands as narrow as its electrons' and holes', whose masses depend strongly on the functional, and whose real carriers often hop as small polarons."}}, "run_times": {"this_property": ["r²SCAN+rVV10 single point with band energies, 5 runs (74 atoms, 16 k-points): from 28 s (bands at 43 k-points) to 2.5 min (bands at 244 k-points) on 16 vCPUs (Intel Xeon), summing to 7.1 min.", "BoltzTraP2, band interpolation and Boltzmann transport (74 atoms, 6 bands, 399 irreducible k-points): 6 s on 4 vCPUs (Intel Xeon).", "Together these used 1.9 vCPU-hours."]}}